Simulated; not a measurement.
{"formula": "BaCuAs", "space_group": "I4_1md", "property": "effective masses", "method": {"name": "r²SCAN+rVV10 without spin–orbit coupling or phonons, as the bare bands' conductivity masses, averaged over each edge's carriers at 300 K", "program": "The DFT code and BoltzTraP2 26.3.1"}, "notes": ["A carrier's mass is the harmonic mean over directions.", "The distance to the next band is the least at one k-point, among the states within 0.1 eV of the edge.", "Coordinates of k are in the reciprocal axes of the conventional cell."], "caution": "Some of these results are doubtful; see the notes after them.", "structure": {"cell": {"a": 4.437, "c": 14.918}, "sites": [["Ba", "4a", 0, 0, 0], ["Cu", "4a", 0, 0, 0.4145], ["As", "4a", 0, 0, 0.582]], "relaxed_in": "r²SCAN+rVV10", "starting_structure": "a calculated one from the Alexandria database"}, "values": {"electron_mass_mₑ": 0.13, "electron_masses_by_direction_mₑ": {"in the ab plane": 0.15, "along c": 0.099}, "electron_density_of_states_mass_mₑ": 0.12, "effective_density_of_conduction_states_at_300_K_per_cm3": 1e+18, "conduction_bottom_at": "Γ", "distance_to_the_next_conduction_band_eV": 1.24, "hole_mass_mₑ": 0.43, "hole_masses_by_direction_mₑ": {"in the ab plane": 2.4, "along c": 0.16}, "hole_density_of_states_mass_mₑ": 2.3, "effective_density_of_valence_states_at_300_K_per_cm3": 8.8e+19, "valence_top_at": "near k = (0.13, 0, 0)", "distance_to_the_next_valence_band_eV": 0.3}, "ground_state": {"method": "r²SCAN+rVV10", "program": "dft", "energy_above_hull_meV_per_atom": 42, "magnetic_order": "none"}, "notes_on_the_results": {"notes": ["The gap of these bands, 0.23 eV, is well under HSE06's with spin–orbit coupling, 0.71, so a light band's mass is probably too light.", "The remaining notes are on the crystal's structure and ground state.", "The crystal lies 42 meV per atom above another structure of this formula, one from the Materials Project in space group P6_3/mmc.", "In r²SCAN+rVV10, a gap as narrow as this crystal's is often half the real one, or less."], "on_the_method": {"known_error": "These bands' gap is far from HSE06's, which our tests don't cover, and a light band's mass can then be off by a factor of two or more."}}, "run_times": {"this_property": ["r²SCAN+rVV10 single point with band energies, 2 runs (6 atoms, 147 k-points): 9 s (bands at 1 k-point) and 13 s (bands at 48 k-points) on 4 vCPUs (Intel Xeon).", "r²SCAN+rVV10 single point with band energies, 5 runs (6 atoms, 147 k-points): from 7 s to 22 s (both of those: bands at 320 k-points) on 16 vCPUs, summing to 66 s.", "BoltzTraP2, band interpolation and Boltzmann transport (6 atoms, 4 bands, 704 irreducible k-points): 20 s on 4 vCPUs (Intel Xeon).", "Together these used 20 vCPU-minutes."]}}